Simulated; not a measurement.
{"formula": "Lu3AlO6", "space_group": "R-3", "property": "electric field gradients and quadrupole couplings", "method": {"name": "r²SCAN", "program": "dft", "known_error": "In our tests on 74 crystals, 83 quadrupole couplings of various elements lay typically 10% from the measured ones, and within 25% four times in five, though small ones can be far off."}, "notes": ["The gradients are for atoms at rest. Vzz is the tensor's principal value of largest size. A coupling is the size of eQVzz/h, for the isotope's tabulated quadrupole moment Q (Stone, IAEA, INDC(NDS)-0833, 2021). A site's number counts its element's sites in the structure's order.", "Spin–orbit coupling is left out, which can move the gradients at and beside Lu. In our tests it moved some heavy elements' by next to nothing, and Bi's in Bi₂Se₃ by over half.", "The remaining notes are on the crystal's structure and ground state.", "The gap in r²SCAN is typically 20 to 30% too narrow, by our tests."], "values": {"sites": {"Lu": {"Vzz_1e21_V_per_m2": -13.9, "asymmetry": 0.22, "isotope": "175Lu", "quadrupole_coupling_size_MHz": 1177, "highest_NQR_line_MHz": 251}, "Al1": {"Vzz_1e21_V_per_m2": -0.23, "asymmetry": 0.0, "Vzz_axis": "along c", "isotope": "27Al", "quadrupole_coupling_size_MHz": 0.811, "highest_NQR_line_MHz": 0.243}, "Al2": {"Vzz_1e21_V_per_m2": 0.85, "asymmetry": 0.0, "Vzz_axis": "along c", "isotope": "27Al", "quadrupole_coupling_size_MHz": 3.02, "highest_NQR_line_MHz": 0.905}, "O1": {"Vzz_1e21_V_per_m2": 1.66, "asymmetry": 0.47, "isotope": "17O", "quadrupole_coupling_size_MHz": 1.03, "highest_NQR_line_MHz": 0.297}, "O2": {"Vzz_1e21_V_per_m2": 2.28, "asymmetry": 0.34, "isotope": "17O", "quadrupole_coupling_size_MHz": 1.41, "highest_NQR_line_MHz": 0.414}}}, "structure": {"cell": {"a": 9.06, "c": 10.428}, "sites": [["Lu", "18f", 0.0418, 0.2679, 0.2034], ["Al", "3a", 0, 0, 0], ["Al", "3b", 0, 0, 0.5], ["O", "18f", 0.0274, 0.1818, 0.8888], ["O", "18f", 0.0272, 0.1975, 0.4028]], "relaxed_in": "r²SCAN", "starting_structure": "a calculated one from the Materials Project"}, "ground_state": {"method": "r²SCAN", "program": "dft", "energy_above_hull_meV_per_atom": 33, "magnetic_order": "none"}, "notes_on_the_results": {"notes": ["By Löwdin's projections, Al1's p orbital along the axis of Vzz holds 0.45 electrons, and the two across it 0.44 each on average; Al2's p orbital along the axis of Vzz holds 0.41 electrons, and the two across it 0.44 each on average. These counts move charge from anions to cations, so they compare only between sites with like neighbours, and to about 0.03 electron. In our tests an imbalance of under 0.2 electron followed the gradient poorly."]}, "run_times": {"this_property": ["r²SCAN single point with electric field gradients (20 atoms, 160 k-points): 13 s on 4 vCPUs (AMD EPYC).", "r²SCAN single point (20 atoms, 160 k-points): 17 s on 4 vCPUs (AMD EPYC).", "Together these used 2.0 vCPU-minutes."]}}